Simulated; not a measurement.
{"molecule": "SeH(iPr)", "what": "The cross section and rate for the ionisation of hydrido(isopropyl)selenium by electrons, with its polarisability, in the gas", "formula": "C3H8Se", "ligands": {"iPr": "isopropyl"}, "about": "Each species is calculated as one molecule in vacuum, in its lowest form found. Molecules are chosen to fill series, and some have never been made.", "series": ["The ions of MH(iPr), in the gas", "The ions of Se(iPr)X, in the gas", "The ions of SeHX, in the gas", "The ions of SeH₂₋ₙ(iPr)ₙ, in the gas"], "method": {"structure": "The lowest form found of the neutral, a singlet, from starts that the learned potential OrbMol-v2 proposed. It was relaxed in ωB97X-D3(BJ), in PySCF.", "cross_section": "The binary-encounter-Bethe (BEB) model of Kim and Rudd (Phys. Rev. A 50, 3954), a formula with no fitted constant, on the binding and kinetic energies of Hartree–Fock orbitals from PySCF 2.15.1. Those are in def2-TZVP. The level with the largest share (95%) of the orbital that ωB97X-D3(BJ)'s ion lacks is moved to ωB97M-V's vertical ionisation energy, as is any that lies above that, and the others keep Hartree–Fock's energies, which are often too deep. The rates depend strongly on those levels, so they're rougher than the peak. It's the total over all the ions that a collision gives, but leaves out excitation followed by autoionisation. Orbitals of like energies are listed together. Atoms beyond Ne have that basis uncontracted, and SBKJC core potentials, after Huo and Kim (Chem. Phys. Lett. 319, 576). Ionisation from those cores is left out.", "on_G₀W₀'s_levels": "The same sum, on ωB97X-D3(BJ)'s orbitals in that basis, with their binding energies from PySCF's G₀W₀ (density-fitted, by analytic continuation), and with no level moved. Each estimates a band of the photoelectron spectrum, without spin–orbit coupling, though beyond about 20 eV a real band often breaks up into satellites. Levels that DFT puts deeper than 40 eV only keep DFT's energies, and are marked so. A level's make-up is Löwdin's, in the free atoms' orbitals.", "dipole_and_polarisability": "ωB97M-V without its VV10 term, in PySCF, with all electrons in x2c-TZVPPall and diffuse functions. The polarisability is the electronic part alone, from the dipole in small static fields."}, "checks_against_measurements": ["On 13 measured peak cross sections of main-group molecules (etchants, CO2 and halides of Si, Ga, Ge and Sn), BEB on Hartree–Fock's levels is off by a mean of 1.54 Å² (20.6%), and it misses the limits that were set beforehand (20% in values, 50% in their differences, and 85% of those with the right sign). Its mean signed error is -9.8%, and its largest is 3.71 Å². Its differences between related molecules are 38% off, and 10 of the 11 that are clearly not zero have the right sign. On those 13, BEB on G₀W₀'s levels is off by 22.7%, and misses the limits too. On 7 more (alcohols, oxides of nitrogen and C2H2), which are too few to judge, the two are off by 12.5% and 20.6%, or 16.1% and 19.5% with a rough value for SiMe4.", "The rates, and the cross sections away from the peak, aren't checked.", "On 240 measured photoelectron bands up to 20 eV, of 50 small closed-shell molecules with no metal (matched in order), G₀W₀ is off by a mean of 0.24 eV (1.6%) and at most 1.0 eV, which passes the limit of 3% that was set beforehand. On 58 measured first bands of closed shells, many with heavy atoms, G₀W₀ is off by a mean of 0.15 eV (1.3%) and at most 0.5 eV, which passes the limit of 3% that was set beforehand. Radicals' aren't checked.", "On 16 measured polarisabilities (of hydrides, halides, three metallocenes and OsO4), ωB97M-V is off by a mean of 0.31 Å³ (3.6%), which passes the limit of 6% that was set beforehand, as do its trends. It had no case like this one, so this counts as unchecked."], "vertical_ionisation_energy_eV": {"ωB97M-V": 8.68, "PBE0-D3(BJ)": 8.62, "r²SCAN-D4": 8.61, "B2GP-PLYP-D3(BJ)": 8.66, "CCSD(T)": 8.77}, "Hartree–Fock_orbitals_[binding_eV,kinetic_eV,electrons]": [[8.9, 16.5, 2, "moved to the ionisation energy"], [11.2, 23.3, 2], [13.0, 25.2, 2], [13.6, 29.7, 4], [14.9, 27.0, 2], [15.7, 27.1, 2], [16.4, 24.1, 2], [17.3, 24.5, 2], [21.2, 30.9, 2], [24.9, 17.8, 2], [25.7, 35.1, 2], [29.6, 32.0, 2], [305.8, 435.9, 6]], "BEB_cross_section_Å²": {"10 eV": 0.357, "12 eV": 0.969, "15 eV": 2.29, "20 eV": 5.14, "30 eV": 9.12, "50 eV": 12.2, "70 eV": 12.6, "100 eV": 12.1, "200 eV": 9.28, "500 eV": 5.31, "1000 eV": 3.18}, "its_peak": {"eV": 68, "Å²": 12.6}, "BEB_rate_coefficient_for_Maxwellian_electrons_m³_per_s": {"kT = 2 eV": {"value": 5e-16, "with_the_methods'_highest_and_lowest_ionisation_energies": [4.8e-16, 5.2e-16]}, "kT = 3 eV": {"value": 3.4e-15, "with_the_methods'_highest_and_lowest_ionisation_energies": [3.3e-15, 3.5e-15]}, "kT = 5 eV": {"value": 2e-14, "with_the_methods'_highest_and_lowest_ionisation_energies": [1.9e-14, 2e-14]}, "kT = 10 eV": {"value": 9.4e-14, "with_the_methods'_highest_and_lowest_ionisation_energies": [9.3e-14, 9.5e-14]}}, "on_G₀W₀'s_levels": {"G₀W₀_levels_[binding_eV,kinetic_eV,electrons,make-up]": [[8.7, 17.0, 2, "95% Se 4p"], [10.9, 24.3, 2, "49% Se 4p, 30% C 2p"], [12.4, 28.9, 2, "47% C 2p, 27% H 1s"], [12.8, 30.9, 2, "60% C 2p, 35% H 1s"], [13.0, 26.6, 2, "42% C 2p, 36% H 1s"], [14.1, 27.4, 2, "59% C 2p, 37% H 1s"], [14.7, 27.2, 2, "65% C 2p, 24% H 1s"], [15.4, 24.7, 2, "59% C 2p, 28% H 1s"], [16.1, 24.4, 2, "63% C 2p, 26% H 1s"], [19.2, 32.4, 2, "32% H 1s, 28% C 2p"], [22.4, 27.3, 4, "30% C 2s, 26% Se 4s"], [25.6, 31.5, 2, "57% C 2s, 21% H 1s"], [279.8, 435.5, 6, "99% C 1s", "DFT's"]], "BEB_cross_section_Å²": {"10 eV": 0.332, "12 eV": 0.972, "15 eV": 2.56, "20 eV": 5.77, "30 eV": 10.2, "50 eV": 13.4, "70 eV": 13.8, "100 eV": 13.1, "200 eV": 9.99, "500 eV": 5.69, "1000 eV": 3.41}, "its_peak": {"eV": 66, "Å²": 13.8}, "BEB_rate_coefficient_for_Maxwellian_electrons_m³_per_s": {"kT = 2 eV": 5.3e-16, "kT = 3 eV": 3.7e-15, "kT = 5 eV": 2.2e-14, "kT = 10 eV": 1e-13}, "agreement": "Its first level, at 8.73 eV, is 1% above ωB97M-V's vertical ionisation energy. Its peak is 9% above that on Hartree–Fock's levels, and its rate at kT = 3 eV is 8% above theirs."}, "in_ωB97M-V": {"dipole_moment_D": 1.58, "mean_polarisability_Å³": 10.2}, "atoms_in_ωB97X-D3(BJ)_Å": "Se 0.000 0.000 0.000; H -0.534 0.788 -1.113; C -2.806 0.055 0.690; C -1.679 -0.927 0.407; C -1.404 -1.844 1.593; H -3.730 -0.489 0.916; H -2.995 0.705 -0.167; H -2.557 0.686 1.547; H -1.918 -1.531 -0.470; H -0.602 -2.553 1.375; H -1.117 -1.261 2.473; H -2.305 -2.412 1.842", "run_times": ["ωB97X-D3(BJ) relaxations of a neutral species, with its vibrations, and its single points in four functionals and with spin–orbit coupling, and its ions at that structure, its Hartree–Fock orbitals and its dipole in small fields, in PySCF (12 atoms): 688 s on 4 vCPUs (AMD EPYC).", "ωB97X-D3(BJ) single points of a neutral and its cation, with the neutral's Hartree–Fock orbitals and G0W0 levels, in PySCF (12 atoms): 54 s on 4 vCPUs (AMD EPYC)."]}